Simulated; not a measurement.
{"formula": "Zr2CuGa3", "space_group": "Fmmm", "property": "Bader charges", "method": {"name": "r²SCAN, with Bader's analysis of the density", "program": "our DFT code", "known_error": "In our tests on over 100 crystals, our DFT code's and VASP's mean charges of an element differed by 0.01 e in the median, and by about 0.3 e at most, in perchlorates, where our DFT code's match a calculation with all the electrons."}, "notes": ["A Bader charge is not an oxidation state: in a salt it's usually smaller, and in an alloy it also counts how the atoms share the space.", "Our own script averages the atoms' charges, and gives any maximum of the density on a bond between two like atoms of a non-metal or metalloid to those atoms.", "Electrons between the atoms, as in an electride, count as an atom's unless the density has a maximum there."], "structure": {"cell": {"a": 6.569, "b": 8.435, "c": 14.625}, "sites": [["Zr", "8f", 0.25, 0.25, 0.25], ["Zr", "8g", 0.2494, 0, 0], ["Cu", "8i", 0, 0, 0.3335], ["Ga", "8i", 0, 0, 0.1701], ["Ga", "16m", 0, 0.2449, 0.415]], "relaxed_in": "r²SCAN", "starting_structure": "a calculated one from the Alexandria database"}, "values": {"mean_charges_e": {"Zr": 1.39, "Cu": -0.67, "Ga": -0.7}, "mean_basin_volumes_Å3": {"Zr": 15.3, "Cu": 15.8, "Ga": 18.3}}, "ground_state": {"method": "r²SCAN", "program": "our DFT code", "energy_above_hull_meV_per_atom": 20, "magnetic_order": "none"}, "notes_on_the_results": {"notes": ["The remaining notes are on the crystal's structure and ground state.", "The crystal lies 20 meV per atom above another structure of this formula, one from the Materials Project in space group Cm."]}, "run_times": {"this_property": ["Our DFT code, r²SCAN single point with Bader charges (12 atoms, 504 k-points): 14 s on 16 vCPUs (Intel Xeon)."]}}